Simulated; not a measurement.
{"formula": "Ra", "space_group": "Im-3m", "property": "Bader charges", "method": {"name": "r²SCAN, with Bader's analysis of the density", "program": "our DFT code", "known_error": "In our tests on over 100 crystals, our DFT code's and VASP's mean charges of an element differed by 0.01 e in the median, and by about 0.3 e at most, in perchlorates, where our DFT code's match a calculation with all the electrons."}, "notes": ["A Bader charge is not an oxidation state: in a salt it's usually smaller, and in an alloy it also counts how the atoms share the space.", "Our own script averages the atoms' charges, and gives any maximum of the density on a bond between two like atoms of a non-metal or metalloid to those atoms.", "Electrons between the atoms, as in an electride, count as an atom's unless the density has a maximum there.", "The values leave out spin–orbit coupling."], "caution": "The crystal's structure or ground state is in some doubt; see the notes after the results.", "structure": {"cell": {"a": 5.257}, "sites": [["Ra", "2a", 0, 0, 0]], "relaxed_in": "r²SCAN", "starting_structure": "a measured one from the Crystallography Open Database"}, "values": {"mean_charges_e": {"Ra": 0.0}, "mean_basin_volumes_Å3": {"Ra": 72.7}}, "ground_state": {"method": "r²SCAN", "program": "our DFT code", "energy_above_hull_meV_per_atom": 0, "magnetic_order": "none"}, "notes_on_the_results": {"notes": ["The remaining notes are on the crystal's structure and ground state.", "Its volume ends 7% larger than in the measured structure from which it began, which is beyond the usual error.", "Only estimates put some other structures of this formula higher, so one may still be lower. They rest on stored DFT results in our DFT code's r²SCAN."]}, "run_times": {"this_property": ["Our DFT code, r²SCAN single point with Bader charges (1 atom, 15×15×15 k-mesh): 4 s on 4 vCPUs (AMD EPYC)."]}}